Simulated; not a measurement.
{"formula": "AcNpO5", "space_group": "Immm", "property": "orbital make-up of the electronic states", "method": {"name": "r²SCAN, with Löwdin's projections of the states", "program": "our DFT code", "known_error": "In our tests on 61 crystals, our DFT code and VASP agreed within 0.05 eV on a centre and 1 point on a share nine times in ten, but another choice of orbitals often changes a share by 10 to 60% of itself, and typically moves a centre by 0.1 eV, or by 0.3 for an early metal's d and 0.7 for a metal's p."}, "notes": ["Our DFT code projects the states on free atoms' orbitals, made orthogonal by Löwdin's method, and our own script averages over energy, so counts and shares are approximate.", "A shell's centre is the mean energy of the middle 80% of its filled states, over all its element's atoms, and its marks are the means around their 10% and 90% points. Its count includes its share of the bonds, so a formally empty shell has one too.", "What a shell has below the lowest energy that is counted, as in the 2s bands of N, O and F, is left out, so its count can be short.", "Energies are from the valence-band top, and states are counted down to −12 eV. A shell may have gaps between its marks, so its centre is a mean and needn't be a level. Weight in a distant band can pull a mark far out, and the centre too.", "In reality the 5f states of Np are much changed by spin–orbit coupling and by correlation, which are left out, so their figures are only a rough guide.", "The shares of the highest filled and the lowest empty state are means over any states that are degenerate with them. Those within 0.3 eV can differ, since a flatter band nearby can outweigh that state.", "The rest of the states lies in shells that aren't named, such as most elements' outer s, or in no orbital, as between the atoms. Most metals' empty p shells aren't projected on, so their neighbours' counts and shares take in part of that weight.", "The d shells of Ac and Np are wide enough to take in part of the neighbours' states, so their weight in the filled states can be too high.", "The f shell of Ac is empty in the free atom, so its count is mixed in from other states, and its weight in the filled states depends much on the projection.", "The remaining notes are on the crystal's structure and ground state.", "Where empty 5f levels set the gap, that in r²SCAN can be far narrower than a hybrid functional's, and we haven't tested it against measurement.", "With spin–orbit coupling a gap in r²SCAN is usually too narrow, so it needn't be nearer the real one than the gap without."], "values": {"filled_shells": {"Ac 6d": {"electrons_per_atom": 0.9, "centre_eV": -2.6, "lower_mark_eV": -3.9, "upper_mark_eV": -0.8}, "Ac 5f": {"electrons_per_atom": 0.4, "centre_eV": -1.99, "lower_mark_eV": -3.8, "upper_mark_eV": -0.5}, "Np 6d": {"electrons_per_atom": 1.7, "centre_eV": -3.33, "lower_mark_eV": -3.9, "upper_mark_eV": -2.4}, "Np 5f": {"electrons_per_atom": 3.5, "centre_eV": -2.16, "lower_mark_eV": -3.1, "upper_mark_eV": -0.7}, "O 2p": {"electrons_per_atom": 4.5, "centre_eV": -2.16, "lower_mark_eV": -3.7, "upper_mark_eV": -0.5}}, "shares_within_0.3_eV_of_the_valence_band_top_percent": {"O 2p": 76, "Np 5f": 12, "Ac 5f": 2, "Ac 6d": 2, "the rest": 8}, "shares_within_0.3_eV_of_the_conduction_band_bottom_percent": {"Np 5f": 100}, "shares_of_the_highest_filled_state_percent": {"O 2p": 74, "Np 5f": 15, "the rest": 11}, "shares_of_the_lowest_empty_state_percent": {"Np 5f": 99, "Ac 6d": 1}}, "structure": {"cell": {"a": 4.241, "b": 6.831, "c": 8.757}, "sites": [["Ac", "2a", 0, 0, 0], ["Np", "2c", 0.5, 0.5, 0], ["O", "2d", 0.5, 0, 0.5], ["O", "4h", 0, 0.2949, 0.5], ["O", "4i", 0, 0, 0.2845]], "relaxed_in": "r²SCAN", "starting_structure": "a calculated one from the Alexandria database"}, "ground_state": {"method": "r²SCAN", "program": "our DFT code", "energy_above_hull_meV_per_atom": 0, "magnetic_order": "none"}, "run_times": {"this_property": ["Our DFT code, r²SCAN single point with density of states (7 atoms, 7×7×7 k-mesh, 15×15×15 k-mesh for the density of states): 36 s on 16 vCPUs (Intel Xeon)."]}}